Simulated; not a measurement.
{"formula": "YScV2O8", "space_group": "I-4m2", "property": "second-order optical susceptibility", "method": {"name": "r²SCAN perturbation theory to third order, for the electrons at low frequency with the ions held", "program": "The DFT code, with our own scripts for the figures over directions", "known_error": "In our tests on 17 crystals with gaps over 1.5 eV in r²SCAN, a main entry was typically 15% from the one measured with infrared light and at worst 3 times it, in NaNO₂, and small entries were far rougher."}, "notes": ["The response has local fields but no excitons, and keeps r²SCAN's own gap, which is about 3.2 eV on its k-mesh, though a mesh can miss the band edges.", "d is half of χ⁽²⁾, in Voigt's notation with x, y and z along a, b and c. Symmetry, and Kleinman's at low frequency, gives the entries that aren't listed, and all change sign in the inverted crystal.", "A powder's d is Kurtz and Perry's root mean square over orientations, which ignores phase matching. The largest d is a size, without its sign.", "Miller's ratio is the powder's d over the cube of the mean linear susceptibility.", "The remaining notes are on the crystal's structure and ground state.", "In our tests on thirteen oxides of pentavalent V, the gap in r²SCAN was from 13% narrower than the measured one to 30% wider, and more often wider."], "structure": {"cell": {"a": 6.968, "c": 6.186}, "sites": [["Y", "2a", 0, 0, 0], ["Sc", "2c", 0, 0.5, 0.25], ["V", "2b", 0, 0, 0.5], ["V", "2d", 0, 0.5, 0.75], ["O", "8i", 0.1923, 0, 0.6717], ["O", "8i", 0.3169, 0, 0.0685]], "relaxed_in": "r²SCAN", "starting_structure": "a calculated one, made by putting other elements into a structure from the Materials Project or the Crystallography Open Database and relaxing it with the learned potential PET-OMat"}, "values": {"powder_d_pm_per_V": 1.62, "largest_d_with_pump_and_harmonic_polarised_alike_pm_per_V": 2.22, "light_polarised_for_that_d": "at θ = 55° from z and φ = 0° from x", "d_pm_per_V": {"d31": -1.92}, "refractive_indices_for_light_polarised": {"across c": 2.007, "along c": 2.209}, "miller_ratio_pm_per_V": 0.045}, "ground_state": {"method": "r²SCAN", "program": "dft", "energy_above_hull_meV_per_atom": 17, "magnetic_order": "none"}, "run_times": {"this_property": ["r²SCAN DFPT Raman tensors and χ⁽²⁾ with their ground state (12 atoms, 3×3×3 k-mesh, 4×4×4 k-mesh for the density and further k-points of its own for the field's response): 22 s on 16 vCPUs (Intel Xeon)."]}}